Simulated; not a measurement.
{"formula": "Na3SbS3", "space_group": "P2_13", "property": "lattice thermal conductivity", "of": {"temperature_K": 600}, "method": {"name": "the phonons' Boltzmann equation with three-phonon, four-phonon and isotope scattering, and wave-like tunnelling between branches, on forces from r²SCAN", "program": "The DFT code, phono3py 4.13 and FourPhonon 1.3, with our own scripts for the force constants", "known_error": "In our tests near 300 K, some in PBEsol, crystals that were too anharmonic for this method or had imaginary modes came out at 0.3 to 4 times the measured value."}, "notes": ["The crystal is taken as perfectly ordered, and any mixing of its elements on one kind of site, as in a solid solution, would usually lower the conductivity, and greatly if their masses differ widely.", "An element's sites are numbered in the order in which the structure lists them.", "Wavevectors q are in the reciprocal axes of the conventional cell.", "The values leave out spin–orbit coupling.", "The remaining notes are on the crystal's structure and ground state.", "A real form can lie above another if it is made at high pressure or temperature. DFT can also misrank two forms, as r²SCAN puts rutile above anatase, and hcp Co above bcc.", "The gap in r²SCAN is typically 20 to 30% too narrow, by our tests."], "caution": "Some of these results are doubtful; see the notes after them.", "values": {"conductivity_W_per_m_K": null}, "structure": {"cell": {"a": 8.661}, "sites": [["Na", "4a", 0.0603, 0.0603, 0.0603], ["Na", "4a", 0.5691, 0.5691, 0.5691], ["Na", "4a", 0.8261, 0.8261, 0.8261], ["Sb", "4a", 0.2843, 0.2843, 0.2843], ["S", "12b", 0.0146, 0.2496, 0.3574]], "relaxed_in": "r²SCAN", "starting_structure": "a calculated one from the Materials Project"}, "ground_state": {"method": "r²SCAN", "program": "dft", "energy_above_hull_meV_per_atom": 8, "magnetic_order": "none"}, "notes_on_the_results": {"notes": ["The conductivity isn't settled, since in displacements as large as thermal motion's at 600 K the cubic forces are 34.3% of the harmonic ones, and we trust force constants of the lattice at rest only up to 30%. The fitted force constants give no imaginary phonon.", "Its phonons' widths are on average 27.6% of their frequencies, counting none as over 100%, where we trust this perturbation theory only up to 8%. Without four-phonon scattering, whose calculated rates are unsure once they are so high, the mean width would be 10.6%. The solution itself came to 0.36 W/(m K), as a mean over directions. That and the figures below may be far off, and count as no values. In our tests, crystals that were too anharmonic mostly came out at 0.4 to 0.9 times their measured conductivities, but CuI at 4 times. The force constants were fitted to the forces in 50 randomly displaced supercells, with Born charges found by perturbation theory with r²SCAN.", "The heat capacity is 1.76 MJ/(m³ K). In displacements as large as classical thermal motion's, the cubic forces are 34% of the harmonic ones. The strongest bonds set that figure, which says little of a loosely held atom. Over all the modes, most of which carry little heat, the phonons' widths are on average 27.6% of their frequencies, and would be 10.6% without four-phonon scattering. Four-phonon collisions make 33% of the scattering of those that carry the heat.", "Half of the heat is carried by phonons below 32 cm⁻¹, and nine tenths below 166, in a spectrum that reaches 355 and whose widest gap runs from 222 to 295. Half is carried by free paths of over 1.6 nm, in modes that hold 0.60% of the heat capacity. Half is carried by phonons that are faster than 1.9 km/s, and half by those that live longer than 0.63 ps. These medians follow whichever modes still carry the heat, so more scattering can raise them.", "By frequency, in steps of 50 cm⁻¹ from zero, the shares of the heat are 76, 6, 5, 7, 1 and 1%, with 5% above 300. By branch, counted from the lowest at each wavevector, the first 6 carry 25, 26, 23, 2, 1 and 0%, and the other 78 together 22%.", "These are the 8 modes with the largest shares of the heat on this mesh of 125 wavevectors, each with its number of equivalent wavevectors, its frequency, speed and lifetime, and their joint share: branch 3 at q = (1/5, 0, 0), ×6, 29 cm⁻¹, 3.4 km/s, 1.3 ps, 11.6%; branch 1 at q = (1/5, 0, 0), ×6, 15 cm⁻¹, 2.0 km/s, 2.9 ps, 9.3%; branch 2 at q = (1/5, 0, 0), ×6, 16 cm⁻¹, 2.0 km/s, 2.6 ps, 8.1%; branch 3 at q = (1/5, 1/5, 0), ×12, 39 cm⁻¹, 3.0 km/s, 0.57 ps, 7.0%; branch 1 at q = (1/5, 1/5, 0), ×12, 22 cm⁻¹, 1.9 km/s, 1.3 ps, 6.0%; branch 2 at q = (1/5, 1/5, 0), ×12, 23 cm⁻¹, 2.0 km/s, 1.0 ps, 5.5%; branch 2 at q = (1/5, 1/5, 1/5), ×8, 28 cm⁻¹, 2.0 km/s, 1.0 ps, 3.3%; branch 2 at q = (2/5, 1/5, 1/5), ×24, 38 cm⁻¹, 1.6 km/s, 0.52 ps, 2.7%. The modes nearest Γ also stand for the longer waves that the mesh misses, so their shares, and those of the lowest frequencies, depend on the mesh. The four-phonon rates are sampled at random, so the lifetime and share of a mode that is scattered mostly that way can be far off.", "It would be 12% higher without four-phonon scattering, the same with one isotope of each element, and the same by relaxation times, which treat every collision as resisting the flow. Tunnelling between modes gives 80% of it, or 0.28 W/(m K), which is left out of the shares of the heat above. Our own correction for the longest sound waves, which phono3py's mesh samples poorly, gives 4% of the conductivity. In grains of 100 nm, whose walls scatter every phonon, it is 0.35 W/(m K), or 97% as much. That includes 0.28 W/(m K) of tunnelling, which was calculated again with the walls' scattering added to the modes' widths. Of the heat in those grains, tunnelling aside, half is carried below 33 cm⁻¹ and nine tenths below 167, and the lowest three branches carry 74%. Tunnelling isn't calculated again for the mean values without four-phonon scattering and with one isotope of each element, but is held at 0.28 W/(m K).", "By the fitted force constants, the lowest optical mode at Γ is 54 cm⁻¹, with 52% of its kinetic energy on Sb, 34% on S and 14% on Na (11% on Na3); and the lowest mode of the waves that double the cell, at X, is 36 cm⁻¹, moving the atoms mostly across the wavevector, with 46% of its kinetic energy on Sb, 32% on S and 22% on Na. Under 40 cm⁻¹ the fit can be off by tens of cm⁻¹, and can hide a weak instability. A mode can be low because its atoms are heavy, so these shares needn't show which atom is held most loosely.", "At 600 K its phonons are strongly damped. Heat then also shifts their frequencies, which is left out, and can change the value by a third or more.", "A separate calculation of its harmonic spectrum, by frozen waves, found no imaginary mode at its own wavevectors.", "The remaining notes are on the crystal's structure and ground state.", "The crystal lies 8 meV per atom above another structure of this formula, one built by analogy with a form of Na₃SbO₃, in space group I-43m."]}, "run_times": {"this_property": ["Drawing of randomly displaced supercells: 2 s on 4 vCPUs (Intel Xeon).", "r²SCAN single point, 54 runs: from 12 s (112 atoms, 2 k-points) to 78 s (140 atoms, 2×2×2 k-mesh) on 16 vCPUs, summing to 22 min.", "r²SCAN DFPT permittivity and Born charges with their ground state (28 atoms, 32 k-points, further k-points of its own for the field's response): 17 s on 16 vCPUs (AMD EPYC).", "phono3py and FourPhonon, phonon Boltzmann transport with three-phonon scattering and randomly sampled four-phonon processes, after a fit of force constants to given forces (28 atoms, 125 three-phonon q-points): 1.9 min on 16 vCPUs (AMD EPYC).", "Together these used 6.5 vCPU-hours."]}}